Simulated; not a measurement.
{"formula": "C12H14Cl2N2O2", "space_group": "C2/c", "property": "effective masses", "method": {"name": "r²SCAN+rVV10 without spin–orbit coupling or phonons, as the bare bands' conductivity masses, averaged over each edge's carriers at 300 K", "program": "The DFT code and BoltzTraP2 26.3.1"}, "notes": ["A carrier's mass is the harmonic mean over directions.", "The distance to the next band is the least at one k-point, among the states within 0.1 eV of the edge.", "Coordinates of k are in the reciprocal axes of the conventional cell.", "The remaining notes are on the crystal's structure and ground state.", "In a crystal of molecules, the gap in r²SCAN+rVV10 was typically 35 to 45% narrower than by G₀W₀ in our tests."], "caution": "Some of these results are doubtful; see the notes after them.", "values": {"electron_mass_mₑ": 2.7, "electron_masses_by_direction_mₑ": {"at 8° from the normal to the ab plane": 1.7, "at 8° from a": 2.4, "along b": 9.0}, "electron_density_of_states_mass_mₑ": 3.9, "effective_density_of_conduction_states_at_300_K_per_cm3": 2e+20, "conduction_bottom_at": "near k = (0.64, 0.03, −0.52)", "distance_to_the_next_conduction_band_eV": 0.0, "hole_mass_mₑ": 5.0, "hole_masses_by_direction_mₑ": {"at 8° from the normal to the ab plane": 2.4, "at 8° from a": 6.7, "along b": 44}, "hole_density_of_states_mass_mₑ": 6.1, "effective_density_of_valence_states_at_300_K_per_cm3": 3.8e+20, "valence_top_at": "Γ", "distance_to_the_next_valence_band_eV": 0.14}, "structure": {"cell": {"a": 20.245, "b": 7.052, "c": 9.313, "beta": 108.7}, "sites": [["C", "4e", 0, 0.11, 0.25], ["C", "4e", 0, 0.7179, 0.25], ["C", "8f", 0.0484, 0.1844, 0.8662], ["C", "8f", 0.0483, 0.0132, 0.3682], ["C", "8f", 0.0992, 0.1193, 0.4968], ["C", "8f", 0.2103, 0.4765, 0.8774], ["C", "8f", 0.2207, 0.0391, 0.6382], ["H", "4e", 0, 0.2638, 0.25], ["H", "4e", 0, 0.5645, 0.25], ["H", "8f", 0.0866, 0.2614, 0.956], ["H", "8f", 0.0927, 0.0812, 0.6052], ["H", "8f", 0.0904, 0.2721, 0.4817], ["H", "8f", 0.1819, 0.0563, 0.4086], ["H", "8f", 0.2053, 0.3233, 0.8604], ["H", "8f", 0.2048, 0.4849, 0.4861], ["O", "8f", 0.2123, 0.0506, 0.7635], ["N", "8f", 0.1708, 0.0746, 0.5071], ["Cl", "8f", 0.1397, 0.4192, 0.2303]], "relaxed_in": "r²SCAN+rVV10", "starting_structure": "a measured one from the Crystallography Open Database"}, "ground_state": {"method": "r²SCAN+rVV10", "program": "dft", "energy_above_hull_meV_per_atom": 236, "magnetic_order": "none"}, "notes_on_the_results": {"notes": ["The remaining notes are on the crystal's structure and ground state.", "Its volume ends 8% smaller than in the measured structure from which it began. The calculation leaves out thermal and zero-point expansion."], "on_the_method": {"known_error": "We have no test on crystals of molecules or on bands as narrow as its holes', whose masses depend strongly on the functional, and whose real carriers often hop as small polarons."}}, "run_times": {"this_property": ["r²SCAN+rVV10 single point with band energies, 6 runs (64 atoms, 16 k-points): from 9 s (bands at 31 k-points) to 86 s (bands at 320 k-points) on 16 vCPUs, summing to 3.2 min.", "BoltzTraP2, band interpolation and Boltzmann transport (64 atoms, 7 bands, 357 irreducible k-points): 5 s on 4 vCPUs (AMD EPYC).", "Together these used 52 vCPU-minutes."]}}